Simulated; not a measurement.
{"material": "amorphous Sc₀.₆Zr₀.₄O₁.₇ on 4H-SiC", "family": "amorphous insulators on GaN and silicon carbide", "design": {"channel": "4H-SiC", "host": "Sc", "guest": "Zr", "share": 0.4, "nitrogen": 0}, "what": "one periodic stack of amorphous Sc₀.₆Zr₀.₄O₁.₇ and 4H-SiC(0001), with two interfaces", "formula": "Sc22Zr15C120H24O75Si120", "method": "Quenched from the melt with the learned potential PET-MAD, and partly relaxed in r²SCAN with the channel's inner planes held. The barriers use this stack's line-up, HSE06 edges for the channel, and dielectric-dependent PBE0 edges for the vibrating glass. The channel is two mirrored halves, whose backs are capped with hydrogen and face each other across a gap.", "check_against_measurements": {"summary": "Barriers for holes were compared with 18 photoemission values from three groups, mostly of simple oxides on GaN. A change of insulator within one group's values was 0.63 eV off, against 1.03 eV for predicting no change, but among the metal oxides alone it was hardly better than predicting no change. Barriers for electrons failed the same check (1.6 eV off, no better than no change), and oxynitrides, the interface's own dipole and the other properties are unchecked.", "properties": {"barrier for holes": {"bar": "missed, with an error in a change of 0.63 eV, where 0.5 was allowed and predicting no change gives 1.03", "least_change_taken_as_resolved": "0.65 eV"}}, "failed": {"barrier for electrons": "an error in a change of 1.63 eV, against a bar of 0.50 and 1.60 for predicting no change"}}, "known_limit": "Against 12 measured cases on GaN and SiC, ten of this method's conduction edges were within about 0.8 eV, as often high as low. MgO's was about 3 eV too low, and that of an oxide of Al and Ti 1.5 eV too high. So a change in the barrier for electrons between insulators was no better than predicting none.", "caveats": ["By our own rule, a cell is partly crystallised if its cations' strongest Bragg peak is over half a perfect crystal's. Glassy ones have 0.15 to 0.4 of it, and some lie between.", "The hybrid's gaps of these glasses can miss those of real films by about 2 eV either way. Silica's is 9.9 eV against a measured 8.9 (Afanas'ev and Stesmans, 2000), and MgO's barriers on GaN are 2.3 eV for holes and 0.1 for electrons, against a measured 1.2 and 2.8 (Supardan and colleagues, 2019)."], "quench_ps": 13.8, "partly_crystallised": false, "strongest_bragg_peak_of_the_cations": 0.326, "barriers_ev": {"electrons": 0.368, "holes": 2.13}, "r2scan_gap_at_one_k_point_ev": 1.832, "largest_force_left_ev_angstrom": 0.069, "structure_from_learned_potential": {"lattice_angstrom": [[9.228, 5.328, 0.0], [-9.228, 5.328, 0.0], [0.0, 0.0, 45.909]], "sites_fractional": [["Si", 0.0003, 0.5033, 0.5977], ["Si", 0.1655, 0.834, 0.5968], ["Si", 0.9996, 0.0007, 0.5952], ["Si", 0.1653, 0.3375, 0.5967], ["Si", 0.3329, 0.6694, 0.5972], ["Si", 0.3326, 0.1736, 0.5967], ["Si", 0.498, 0.503, 0.598], ["Si", 0.6686, 0.8374, 0.598], ["Si", 0.5024, 0.0041, 0.598], ["Si", 0.6632, 0.3365, 0.5978], ["Si", 0.8327, 0.669, 0.5974], ["Si", 0.8346, 0.1726, 0.5966], ["C", 0.1658, 0.6686, 0.5832], ["C", 0.3335, 0.0037, 0.5845], ["C", 0.1661, 0.1697, 0.5828], ["C", 0.3332, 0.5033, 0.5835], ["C", 0.5007, 0.8366, 0.584], ["C", 0.4992, 0.3369, 0.5833], ["C", 0.6664, 0.6692, 0.5842], ["C", 0.8337, 0.0035, 0.583], ["C", 0.6656, 0.1708, 0.5836], ["C", 0.8321, 0.5014, 0.5842], ["C", 0.9993, 0.8332, 0.5829], ["C", 1.0, 0.3384, 0.5831], ["Si", 0.1663, 0.6667, 0.5422], ["Si", 0.3336, 0.0007, 0.5426], ["Si", 0.1667, 0.1674, 0.5419], ["Si", 0.3335, 0.5007, 0.5424], ["Si", 0.5003, 0.834, 0.5426], ["Si", 0.4999, 0.3339, 0.5423], ["Si", 0.6665, 0.6671, 0.5427], ["Si", 0.8331, 0.0005, 0.5421], ["Si", 0.6662, 0.1674, 0.5424], ["Si", 0.833, 0.5, 0.5426], ["Si", 0.9997, 0.8328, 0.5419], ["Si", 0.0, 0.3345, 0.5422], ["C", 0.1667, 0.5, 0.5285], ["C", 0.3333, 0.8333, 0.5285], ["C", 0.1667, 1.0, 0.5285], ["C", 0.3333, 0.3333, 0.5285], ["C", 0.5, 0.6667, 0.5285], ["C", 0.5, 0.1667, 0.5285], ["C", 0.6667, 0.5, 0.5285], ["C", 0.8333, 0.8333, 0.5285], ["C", 0.6667, 1.0, 0.5285], ["C", 0.8333, 0.3333, 0.5285], ["C", 0.0, 0.6667, 0.5285], ["C", 0.0, 0.1667, 0.5285], ["Si", 0.1667, 0.5, 0.4872], ["Si", 0.3333, 0.8333, 0.4872], ["Si", 0.1667, 1.0, 0.4872], ["Si", 0.3333, 0.3333, 0.4872], ["Si", 0.5, 0.6667, 0.4872], ["Si", 0.5, 0.1667, 0.4872], ["Si", 0.6667, 0.5, 0.4872], ["Si", 0.8333, 0.8333, 0.4872], ["Si", 0.6667, 1.0, 0.4872], ["Si", 0.8333, 0.3333, 0.4872], ["Si", 0.0, 0.6667, 0.4872], ["Si", 0.0, 0.1667, 0.4872], ["C", 0.1667, 0.6667, 0.4735], ["C", 0.3333, 0.0, 0.4735], ["C", 0.1667, 0.1667, 0.4735], ["C", 0.3333, 0.5, 0.4735], ["C", 0.5, 0.8333, 0.4735], ["C", 0.5, 0.3333, 0.4735], ["C", 0.6667, 0.6667, 0.4735], ["C", 0.8333, 0.0, 0.4735], ["C", 0.6667, 0.1667, 0.4735], ["C", 0.8333, 0.5, 0.4735], ["C", 0.0, 0.8333, 0.4735], ["C", 0.0, 0.3333, 0.4735], ["Si", 0.1667, 0.6667, 0.4324], ["Si", 0.3333, 0.0, 0.4324], ["Si", 0.1667, 0.1667, 0.4324], ["Si", 0.3333, 0.5, 0.4324], ["Si", 0.5, 0.8333, 0.4324], ["Si", 0.5, 0.3333, 0.4324], ["Si", 0.6667, 0.6667, 0.4324], ["Si", 0.8333, 0.0, 0.4324], ["Si", 0.6667, 0.1667, 0.4324], ["Si", 0.8333, 0.5, 0.4324], ["Si", 0.0, 0.8333, 0.4324], ["Si", 0.0, 0.3333, 0.4324], ["C", 1.0, 0.5, 0.4188], ["C", 0.1667, 0.8333, 0.4188], ["C", 0.0, 0.0, 0.4188], ["C", 0.1667, 0.3333, 0.4188], ["C", 0.3333, 0.6667, 0.4188], ["C", 0.3333, 0.1667, 0.4188], ["C", 0.5, 0.5, 0.4188], ["C", 0.6667, 0.8333, 0.4188], ["C", 0.5, 1.0, 0.4188], ["C", 0.6667, 0.3333, 0.4188], ["C", 0.8333, 0.6667, 0.4188], ["C", 0.8333, 0.1667, 0.4188], ["Si", 1.0, 0.5, 0.3775], ["Si", 0.1667, 0.8333, 0.3775], ["Si", 0.0, 0.0, 0.3775], ["Si", 0.1667, 0.3333, 0.3775], ["Si", 0.3333, 0.6667, 0.3775], ["Si", 0.3333, 0.1667, 0.3775], ["Si", 0.5, 0.5, 0.3775], ["Si", 0.6667, 0.8333, 0.3775], ["Si", 0.5, 1.0, 0.3775], ["Si", 0.6667, 0.3333, 0.3775], ["Si", 0.8333, 0.6667, 0.3775], ["Si", 0.8333, 0.1667, 0.3775], ["C", 0.1667, 0.6667, 0.3638], ["C", 0.3333, 0.0, 0.3638], ["C", 0.1667, 0.1667, 0.3638], ["C", 0.3333, 0.5, 0.3638], ["C", 0.5, 0.8333, 0.3638], ["C", 0.5, 0.3333, 0.3638], ["C", 0.6667, 0.6667, 0.3638], ["C", 0.8333, 0.0, 0.3638], ["C", 0.6667, 0.1667, 0.3638], ["C", 0.8333, 0.5, 0.3638], ["C", 0.0, 0.8333, 0.3638], ["C", 0.0, 0.3333, 0.3638], ["H", 0.1667, 0.6667, 0.3405], ["H", 0.3333, 0.0, 0.3405], ["H", 0.1667, 0.1667, 0.3405], ["H", 0.3333, 0.5, 0.3405], ["H", 0.5, 0.8333, 0.3405], ["H", 0.5, 0.3333, 0.3405], ["H", 0.6667, 0.6667, 0.3405], ["H", 0.8333, 0.0, 0.3405], ["H", 0.6667, 0.1667, 0.3405], ["H", 0.8333, 0.5, 0.3405], ["H", 0.0, 0.8333, 0.3405], ["H", 0.0, 0.3333, 0.3405], ["Si", 0.0008, 0.5006, 0.0074], ["Si", 0.1655, 0.839, 0.9968], ["Si", 0.9994, 0.0018, 0.9982], ["Si", 0.1715, 0.3369, 0.0001], ["Si", 0.3388, 0.6672, 0.0006], ["Si", 0.3316, 0.1652, 0.9988], ["Si", 0.4998, 0.5004, 0.9999], ["Si", 0.669, 0.8329, 0.999], ["Si", 0.5026, 0.0005, 0.9998], ["Si", 0.6636, 0.3295, 1.0], ["Si", 0.8329, 0.6687, 0.9993], ["Si", 0.8317, 0.1644, 0.0004], ["C", 0.1683, 0.67, 0.012], ["C", 0.3337, 0.9996, 0.0126], ["C", 0.1663, 0.1673, 0.013], ["C", 0.3345, 0.5003, 0.0145], ["C", 0.5026, 0.8344, 0.0139], ["C", 0.4992, 0.3327, 0.0134], ["C", 0.6663, 0.666, 0.0137], ["C", 0.8341, 1.0, 0.0135], ["C", 0.6676, 0.1671, 0.0142], ["C", 0.8324, 0.4994, 0.013], ["C", 0.9999, 0.8352, 0.0128], ["C", 0.0012, 0.333, 0.0138], ["Si", 0.1677, 0.6686, 0.055], ["Si", 0.3331, 0.0001, 0.0541], ["Si", 0.1668, 0.1665, 0.0543], ["Si", 0.3342, 0.4999, 0.0551], ["Si", 0.5011, 0.8337, 0.0547], ["Si", 0.4993, 0.3328, 0.0545], ["Si", 0.6665, 0.667, 0.0546], ["Si", 0.8332, 0.9993, 0.0545], ["Si", 0.6661, 0.1661, 0.0549], ["Si", 0.8324, 0.4999, 0.0554], ["Si", 0.0002, 0.8346, 0.0541], ["Si", 0.0002, 0.3325, 0.0556], ["C", 0.1667, 0.5, 0.0684], ["C", 0.3333, 0.8333, 0.0684], ["C", 0.1667, 1.0, 0.0684], ["C", 0.3333, 0.3333, 0.0684], ["C", 0.5, 0.6667, 0.0684], ["C", 0.5, 0.1667, 0.0684], ["C", 0.6667, 0.5, 0.0684], ["C", 0.8333, 0.8333, 0.0684], ["C", 0.6667, 1.0, 0.0684], ["C", 0.8333, 0.3333, 0.0684], ["C", 0.0, 0.6667, 0.0684], ["C", 0.0, 0.1667, 0.0684], ["Si", 0.1667, 0.5, 0.1097], ["Si", 0.3333, 0.8333, 0.1097], ["Si", 0.1667, 1.0, 0.1097], ["Si", 0.3333, 0.3333, 0.1097], ["Si", 0.5, 0.6667, 0.1097], ["Si", 0.5, 0.1667, 0.1097], ["Si", 0.6667, 0.5, 0.1097], ["Si", 0.8333, 0.8333, 0.1097], ["Si", 0.6667, 1.0, 0.1097], ["Si", 0.8333, 0.3333, 0.1097], ["Si", 0.0, 0.6667, 0.1097], ["Si", 0.0, 0.1667, 0.1097], ["C", 0.1667, 0.6667, 0.1234], ["C", 0.3333, 0.0, 0.1234], ["C", 0.1667, 0.1667, 0.1234], ["C", 0.3333, 0.5, 0.1234], ["C", 0.5, 0.8333, 0.1234], ["C", 0.5, 0.3333, 0.1234], ["C", 0.6667, 0.6667, 0.1234], ["C", 0.8333, 0.0, 0.1234], ["C", 0.6667, 0.1667, 0.1234], ["C", 0.8333, 0.5, 0.1234], ["C", 0.0, 0.8333, 0.1234], ["C", 0.0, 0.3333, 0.1234], ["Si", 0.1667, 0.6667, 0.1645], ["Si", 0.3333, 0.0, 0.1645], ["Si", 0.1667, 0.1667, 0.1645], ["Si", 0.3333, 0.5, 0.1645], ["Si", 0.5, 0.8333, 0.1645], ["Si", 0.5, 0.3333, 0.1645], ["Si", 0.6667, 0.6667, 0.1645], ["Si", 0.8333, 0.0, 0.1645], ["Si", 0.6667, 0.1667, 0.1645], ["Si", 0.8333, 0.5, 0.1645], ["Si", 0.0, 0.8333, 0.1645], ["Si", 0.0, 0.3333, 0.1645], ["C", 1.0, 0.5, 0.1781], ["C", 0.1667, 0.8333, 0.1781], ["C", 0.0, 0.0, 0.1781], ["C", 0.1667, 0.3333, 0.1781], ["C", 0.3333, 0.6667, 0.1781], ["C", 0.3333, 0.1667, 0.1781], ["C", 0.5, 0.5, 0.1781], ["C", 0.6667, 0.8333, 0.1781], ["C", 0.5, 1.0, 0.1781], ["C", 0.6667, 0.3333, 0.1781], ["C", 0.8333, 0.6667, 0.1781], ["C", 0.8333, 0.1667, 0.1781], ["Si", 1.0, 0.5, 0.2194], ["Si", 0.1667, 0.8333, 0.2194], ["Si", 0.0, 0.0, 0.2194], ["Si", 0.1667, 0.3333, 0.2194], ["Si", 0.3333, 0.6667, 0.2194], ["Si", 0.3333, 0.1667, 0.2194], ["Si", 0.5, 0.5, 0.2194], ["Si", 0.6667, 0.8333, 0.2194], ["Si", 0.5, 1.0, 0.2194], ["Si", 0.6667, 0.3333, 0.2194], ["Si", 0.8333, 0.6667, 0.2194], ["Si", 0.8333, 0.1667, 0.2194], ["C", 0.1667, 0.6667, 0.2331], ["C", 0.3333, 0.0, 0.2331], ["C", 0.1667, 0.1667, 0.2331], ["C", 0.3333, 0.5, 0.2331], ["C", 0.5, 0.8333, 0.2331], ["C", 0.5, 0.3333, 0.2331], ["C", 0.6667, 0.6667, 0.2331], ["C", 0.8333, 0.0, 0.2331], ["C", 0.6667, 0.1667, 0.2331], ["C", 0.8333, 0.5, 0.2331], ["C", 0.0, 0.8333, 0.2331], ["C", 0.0, 0.3333, 0.2331], ["H", 0.1667, 0.6667, 0.2564], ["H", 0.3333, 0.0, 0.2564], ["H", 0.1667, 0.1667, 0.2564], ["H", 0.3333, 0.5, 0.2564], ["H", 0.5, 0.8333, 0.2564], ["H", 0.5, 0.3333, 0.2564], ["H", 0.6667, 0.6667, 0.2564], ["H", 0.8333, 0.0, 0.2564], ["H", 0.6667, 0.1667, 0.2564], ["H", 0.8333, 0.5, 0.2564], ["H", 0.0, 0.8333, 0.2564], ["H", 0.0, 0.3333, 0.2564], ["Sc", 0.9324, 0.5911, 0.7861], ["O", 0.8411, 0.6736, 0.6335], ["O", 0.7746, 0.8755, 0.836], ["O", 0.1683, 0.8335, 0.6331], ["O", 0.9627, 0.1629, 0.7943], ["Sc", 0.31, 0.4595, 0.7168], ["Sc", 0.5072, 0.8332, 0.9372], ["O", 0.1599, 0.8508, 0.9618], ["O", 0.7785, 0.6465, 0.7751], ["O", 0.0447, 0.0872, 0.7308], ["O", 0.5597, 0.2369, 0.9114], ["O", 0.3729, 0.8079, 0.7423], ["Zr", 0.2897, 0.773, 0.8762], ["O", 0.3135, 0.4748, 0.8589], ["O", 0.439, 0.1491, 0.6903], ["O", 0.7267, 0.8458, 0.7489], ["Zr", 0.9323, 0.0909, 0.8343], ["O", 0.175, 0.4574, 0.7494], ["O", 0.3637, 0.8937, 0.8299], ["O", 0.901, 0.0502, 0.6766], ["O", 0.3053, 0.2886, 0.747], ["O", 0.3695, 0.1087, 0.7987], ["O", 0.6577, 0.3493, 0.6342], ["Zr", 0.834, 0.0021, 0.7184], ["O", 0.551, 0.9458, 0.7847], ["Sc", 0.4843, 0.3611, 0.6622], ["O", 0.6687, 0.5057, 0.6864], ["O", 0.0741, 0.6247, 0.8756], ["O", 0.115, 0.1276, 0.9104], ["O", 0.5064, 0.6023, 0.7312], ["O", 0.1434, 0.0031, 0.6783], ["Sc", 0.0181, 0.2134, 0.9357], ["Zr", 0.5654, 0.8875, 0.8273], ["Sc", 0.7009, 0.0157, 0.6559], ["O", 0.2873, 0.3072, 0.6869], ["Sc", 0.7555, 0.1553, 0.7842], ["O", 0.8325, 0.7989, 0.7023], ["Zr", 0.2248, 0.2839, 0.8774], ["O", 0.9368, 0.8011, 0.9062], ["O", 0.3184, 0.031, 0.743], ["Sc", 0.335, 0.9106, 0.7813], ["O", 0.5078, 0.011, 0.6342], ["Sc", 0.5272, 0.7655, 0.7611], ["O", 0.9415, 0.5631, 0.7402], ["O", 0.3284, 0.1662, 0.9632], ["Sc", 0.9865, 0.401, 0.8833], ["O", 0.6727, 0.829, 0.9635], ["O", 0.3205, 0.8592, 0.6841], ["Sc", 0.455, 0.2339, 0.7623], ["Sc", 0.3316, 0.0112, 0.6552], ["Sc", 0.6001, 0.3682, 0.8784], ["O", 0.5223, 0.0043, 0.9644], ["Sc", 0.0821, 0.2455, 0.7589], ["O", 0.5418, 0.6781, 0.9175], ["Zr", 0.7053, 0.6265, 0.7301], ["O", 0.6152, 0.9953, 0.9109], ["O", 0.545, 0.7085, 0.8022], ["O", 0.6419, 0.9916, 0.7009], ["O", 0.9121, 0.6875, 0.8282], ["O", 0.8083, 0.425, 0.8696], ["Sc", 0.1044, 0.9528, 0.9312], ["O", 0.3491, 0.6651, 0.9657], ["Sc", 0.1579, 0.6302, 0.7381], ["Zr", 0.8889, 0.6433, 0.8734], ["Sc", 0.3282, 0.5181, 0.9343], ["O", 0.0057, 0.9926, 0.6308], ["Zr", 0.1857, 0.6654, 0.6626], ["O", 0.4892, 0.4928, 0.9641], ["O", 0.147, 0.7207, 0.7791], ["O", 0.8395, 0.1715, 0.9652], ["O", 0.3332, 0.1825, 0.6333], ["O", 0.0146, 0.2569, 0.8607], ["Zr", 0.9493, 0.8342, 0.6652], ["O", 0.0014, 0.5139, 0.6341], ["O", 0.6549, 0.3207, 0.9645], ["O", 0.1719, 0.3507, 0.9645], ["O", 0.402, 0.2434, 0.8586], ["O", 0.2123, 0.5671, 0.6976], ["O", 0.8769, 0.2737, 0.9151], ["O", 0.6367, 0.5577, 0.8488], ["Zr", 0.4632, 0.9972, 0.7152], ["O", 0.1556, 0.3302, 0.6318], ["Zr", 0.6798, 0.1682, 0.9337], ["O", 0.7326, 0.0949, 0.8279], ["Sc", 0.2394, 0.1253, 0.7145], ["O", 0.7023, 0.555, 0.9017], ["O", 0.4798, 0.7707, 0.863], ["Zr", 0.7857, 0.3493, 0.7346], ["O", 0.821, 0.3457, 0.6922], ["O", 0.631, 0.4118, 0.7421], ["O", 0.3179, 0.7105, 0.9135], ["O", 0.4921, 0.4939, 0.6332], ["O", 0.4054, 0.3941, 0.9062], ["Sc", 0.7412, 0.7111, 0.9321], ["Sc", 0.4847, 0.3249, 0.9408], ["O", 0.2556, 0.94, 0.8801], ["Zr", 0.7234, 0.6888, 0.8152], ["O", 0.002, 0.013, 0.9623], ["Sc", 0.106, 0.1723, 0.6578], ["O", 0.5991, 0.1572, 0.7486], ["O", 0.677, 0.8507, 0.6334], ["O", 0.1203, 0.0854, 0.8435], ["O", 0.8673, 0.1902, 0.743], ["O", 0.3195, 0.6684, 0.6326], ["O", 0.9984, 0.6759, 0.6787], ["Sc", 0.5025, 0.5977, 0.8765], ["O", 0.1517, 0.3943, 0.9087], ["Zr", 0.2929, 0.0533, 0.8419], ["Zr", 0.8225, 0.482, 0.6632], ["O", 0.8306, 0.1776, 0.6317], ["O", 0.8269, 0.3676, 0.783], ["O", 0.8254, 0.6609, 0.9645]]}, "structure_after_r2scan": {"lattice_angstrom": [[9.228, 5.328, 0.0], [-9.228, 5.328, 0.0], [0.0, 0.0, 45.909]], "sites_fractional": [["Si", 0.0006, 0.5009, 0.5973], ["Si", 0.1653, 0.832, 0.5968], ["Si", 0.9996, 0.9986, 0.5953], ["Si", 0.165, 0.3347, 0.5968], ["Si", 0.3333, 0.6675, 0.5969], ["Si", 0.3329, 0.1712, 0.5967], ["Si", 0.4981, 0.5012, 0.5979], ["Si", 0.6686, 0.8359, 0.5978], ["Si", 0.503, 0.0021, 0.5977], ["Si", 0.6637, 0.3345, 0.5974], ["Si", 0.8326, 0.6668, 0.5972], ["Si", 0.8346, 0.1705, 0.5965], ["C", 0.1661, 0.6671, 0.5833], ["C", 0.3337, 0.0017, 0.5846], ["C", 0.1663, 0.1677, 0.5829], ["C", 0.333, 0.5012, 0.5835], ["C", 0.5007, 0.8347, 0.5839], ["C", 0.4994, 0.3351, 0.5833], ["C", 0.6665, 0.6677, 0.5843], ["C", 0.8342, 0.002, 0.583], ["C", 0.666, 0.1691, 0.5835], ["C", 0.8326, 0.4998, 0.5841], ["C", 0.9994, 0.8315, 0.5829], ["C", 0.0002, 0.3363, 0.583], ["Si", 0.1663, 0.6664, 0.5422], ["Si", 0.3335, 0.0002, 0.5426], ["Si", 0.1667, 0.167, 0.542], ["Si", 0.3334, 0.5002, 0.5424], ["Si", 0.5003, 0.8336, 0.5425], ["Si", 0.4999, 0.3336, 0.5422], ["Si", 0.6665, 0.6669, 0.5427], ["Si", 0.8333, 0.0003, 0.5421], ["Si", 0.6662, 0.1671, 0.5423], ["Si", 0.8331, 0.4996, 0.5425], ["Si", 0.9997, 0.8325, 0.5419], ["Si", 0.0001, 0.3341, 0.5421], ["C", 0.1667, 0.5, 0.5285], ["C", 0.3333, 0.8333, 0.5285], ["C", 0.1667, 1.0, 0.5285], ["C", 0.3333, 0.3333, 0.5285], ["C", 0.5, 0.6667, 0.5285], ["C", 0.5, 0.1667, 0.5285], ["C", 0.6667, 0.5, 0.5285], ["C", 0.8333, 0.8333, 0.5285], ["C", 0.6667, 1.0, 0.5285], ["C", 0.8333, 0.3333, 0.5285], ["C", 0.0, 0.6667, 0.5285], ["C", 0.0, 0.1667, 0.5285], ["Si", 0.1667, 0.5, 0.4872], ["Si", 0.3333, 0.8333, 0.4872], ["Si", 0.1667, 1.0, 0.4872], ["Si", 0.3333, 0.3333, 0.4872], ["Si", 0.5, 0.6667, 0.4872], ["Si", 0.5, 0.1667, 0.4872], ["Si", 0.6667, 0.5, 0.4872], ["Si", 0.8333, 0.8333, 0.4872], ["Si", 0.6667, 1.0, 0.4872], ["Si", 0.8333, 0.3333, 0.4872], ["Si", 0.0, 0.6667, 0.4872], ["Si", 0.0, 0.1667, 0.4872], ["C", 0.1667, 0.6667, 0.4735], ["C", 0.3333, 0.0, 0.4735], ["C", 0.1667, 0.1667, 0.4735], ["C", 0.3333, 0.5, 0.4735], ["C", 0.5, 0.8333, 0.4735], ["C", 0.5, 0.3333, 0.4735], ["C", 0.6667, 0.6667, 0.4735], ["C", 0.8333, 0.0, 0.4735], ["C", 0.6667, 0.1667, 0.4735], ["C", 0.8333, 0.5, 0.4735], ["C", 0.0, 0.8333, 0.4735], ["C", 0.0, 0.3333, 0.4735], ["Si", 0.1667, 0.6667, 0.4324], ["Si", 0.3333, 0.0, 0.4324], ["Si", 0.1667, 0.1667, 0.4324], ["Si", 0.3333, 0.5, 0.4324], ["Si", 0.5, 0.8333, 0.4324], ["Si", 0.5, 0.3333, 0.4324], ["Si", 0.6667, 0.6667, 0.4324], ["Si", 0.8333, 0.0, 0.4324], ["Si", 0.6667, 0.1667, 0.4324], ["Si", 0.8333, 0.5, 0.4324], ["Si", 0.0, 0.8333, 0.4324], ["Si", 0.0, 0.3333, 0.4324], ["C", 1.0, 0.5, 0.4188], ["C", 0.1667, 0.8333, 0.4188], ["C", 0.0, 0.0, 0.4188], ["C", 0.1667, 0.3333, 0.4188], ["C", 0.3333, 0.6667, 0.4188], ["C", 0.3333, 0.1667, 0.4188], ["C", 0.5, 0.5, 0.4188], ["C", 0.6667, 0.8333, 0.4188], ["C", 0.5, 1.0, 0.4188], ["C", 0.6667, 0.3333, 0.4188], ["C", 0.8333, 0.6667, 0.4188], ["C", 0.8333, 0.1667, 0.4188], ["Si", 1.0, 0.5, 0.3775], ["Si", 0.1667, 0.8333, 0.3775], ["Si", 0.0, 0.0, 0.3775], ["Si", 0.1667, 0.3333, 0.3775], ["Si", 0.3333, 0.6667, 0.3775], ["Si", 0.3333, 0.1667, 0.3775], ["Si", 0.5, 0.5, 0.3775], ["Si", 0.6667, 0.8333, 0.3775], ["Si", 0.5, 1.0, 0.3775], ["Si", 0.6667, 0.3333, 0.3775], ["Si", 0.8333, 0.6667, 0.3775], ["Si", 0.8333, 0.1667, 0.3775], ["C", 0.1667, 0.6667, 0.3638], ["C", 0.3333, 0.0, 0.3638], ["C", 0.1667, 0.1667, 0.3638], ["C", 0.3333, 0.5, 0.3638], ["C", 0.5, 0.8333, 0.3638], ["C", 0.5, 0.3333, 0.3638], ["C", 0.6667, 0.6667, 0.3638], ["C", 0.8333, 0.0, 0.3638], ["C", 0.6667, 0.1667, 0.3638], ["C", 0.8333, 0.5, 0.3638], ["C", 0.0, 0.8333, 0.3638], ["C", 0.0, 0.3333, 0.3638], ["H", 0.1667, 0.6667, 0.3405], ["H", 0.3333, 0.0, 0.3405], ["H", 0.1667, 0.1667, 0.3405], ["H", 0.3333, 0.5, 0.3405], ["H", 0.5, 0.8333, 0.3405], ["H", 0.5, 0.3333, 0.3405], ["H", 0.6667, 0.6667, 0.3405], ["H", 0.8333, 0.0, 0.3405], ["H", 0.6667, 0.1667, 0.3405], ["H", 0.8333, 0.5, 0.3405], ["H", 0.0, 0.8333, 0.3405], ["H", 0.0, 0.3333, 0.3405], ["Si", 0.0003, 0.4992, 0.0072], ["Si", 0.1653, 0.8356, 0.9974], ["Si", 0.9987, 0.9994, 0.9983], ["Si", 0.1704, 0.3349, 0.0001], ["Si", 0.3376, 0.6647, 0.0006], ["Si", 0.3306, 0.1622, 0.9988], ["Si", 0.4988, 0.4979, 0.9998], ["Si", 0.6689, 0.8315, 0.9988], ["Si", 0.5024, 0.9984, 0.9998], ["Si", 0.6633, 0.3272, 0.9999], ["Si", 0.8316, 0.6656, 0.9989], ["Si", 0.8315, 0.1635, 0.0003], ["C", 0.1681, 0.668, 0.0124], ["C", 0.3337, 0.9977, 0.0127], ["C", 0.1658, 0.1654, 0.0129], ["C", 0.3339, 0.4983, 0.0145], ["C", 0.5021, 0.8325, 0.0137], ["C", 0.4985, 0.3305, 0.0133], ["C", 0.6658, 0.6644, 0.0134], ["C", 0.8338, 0.9988, 0.0133], ["C", 0.6672, 0.1652, 0.0142], ["C", 0.8317, 0.4976, 0.013], ["C", 0.9989, 0.8326, 0.0126], ["C", 0.0006, 0.3318, 0.0137], ["Si", 0.1674, 0.6679, 0.0551], ["Si", 0.3332, 0.9998, 0.0541], ["Si", 0.1667, 0.1662, 0.0542], ["Si", 0.3341, 0.4995, 0.055], ["Si", 0.5011, 0.8333, 0.0545], ["Si", 0.4991, 0.3322, 0.0544], ["Si", 0.6664, 0.6668, 0.0544], ["Si", 0.833, 0.999, 0.0544], ["Si", 0.6661, 0.1657, 0.0548], ["Si", 0.8323, 0.4996, 0.0553], ["Si", 0.9998, 0.834, 0.054], ["Si", 0.0, 0.3325, 0.0556], ["C", 0.1667, 0.5, 0.0684], ["C", 0.3333, 0.8333, 0.0684], ["C", 0.1667, 1.0, 0.0684], ["C", 0.3333, 0.3333, 0.0684], ["C", 0.5, 0.6667, 0.0684], ["C", 0.5, 0.1667, 0.0684], ["C", 0.6667, 0.5, 0.0684], ["C", 0.8333, 0.8333, 0.0684], ["C", 0.6667, 1.0, 0.0684], ["C", 0.8333, 0.3333, 0.0684], ["C", 0.0, 0.6667, 0.0684], ["C", 0.0, 0.1667, 0.0684], ["Si", 0.1667, 0.5, 0.1097], ["Si", 0.3333, 0.8333, 0.1097], ["Si", 0.1667, 1.0, 0.1097], ["Si", 0.3333, 0.3333, 0.1097], ["Si", 0.5, 0.6667, 0.1097], ["Si", 0.5, 0.1667, 0.1097], ["Si", 0.6667, 0.5, 0.1097], ["Si", 0.8333, 0.8333, 0.1097], ["Si", 0.6667, 1.0, 0.1097], ["Si", 0.8333, 0.3333, 0.1097], ["Si", 0.0, 0.6667, 0.1097], ["Si", 0.0, 0.1667, 0.1097], ["C", 0.1667, 0.6667, 0.1234], ["C", 0.3333, 0.0, 0.1234], ["C", 0.1667, 0.1667, 0.1234], ["C", 0.3333, 0.5, 0.1234], ["C", 0.5, 0.8333, 0.1234], ["C", 0.5, 0.3333, 0.1234], ["C", 0.6667, 0.6667, 0.1234], ["C", 0.8333, 0.0, 0.1234], ["C", 0.6667, 0.1667, 0.1234], ["C", 0.8333, 0.5, 0.1234], ["C", 0.0, 0.8333, 0.1234], ["C", 0.0, 0.3333, 0.1234], ["Si", 0.1667, 0.6667, 0.1645], ["Si", 0.3333, 0.0, 0.1645], ["Si", 0.1667, 0.1667, 0.1645], ["Si", 0.3333, 0.5, 0.1645], ["Si", 0.5, 0.8333, 0.1645], ["Si", 0.5, 0.3333, 0.1645], ["Si", 0.6667, 0.6667, 0.1645], ["Si", 0.8333, 0.0, 0.1645], ["Si", 0.6667, 0.1667, 0.1645], ["Si", 0.8333, 0.5, 0.1645], ["Si", 0.0, 0.8333, 0.1645], ["Si", 0.0, 0.3333, 0.1645], ["C", 1.0, 0.5, 0.1781], ["C", 0.1667, 0.8333, 0.1781], ["C", 0.0, 0.0, 0.1781], ["C", 0.1667, 0.3333, 0.1781], ["C", 0.3333, 0.6667, 0.1781], ["C", 0.3333, 0.1667, 0.1781], ["C", 0.5, 0.5, 0.1781], ["C", 0.6667, 0.8333, 0.1781], ["C", 0.5, 1.0, 0.1781], ["C", 0.6667, 0.3333, 0.1781], ["C", 0.8333, 0.6667, 0.1781], ["C", 0.8333, 0.1667, 0.1781], ["Si", 1.0, 0.5, 0.2194], ["Si", 0.1667, 0.8333, 0.2194], ["Si", 0.0, 0.0, 0.2194], ["Si", 0.1667, 0.3333, 0.2194], ["Si", 0.3333, 0.6667, 0.2194], ["Si", 0.3333, 0.1667, 0.2194], ["Si", 0.5, 0.5, 0.2194], ["Si", 0.6667, 0.8333, 0.2194], ["Si", 0.5, 1.0, 0.2194], ["Si", 0.6667, 0.3333, 0.2194], ["Si", 0.8333, 0.6667, 0.2194], ["Si", 0.8333, 0.1667, 0.2194], ["C", 0.1667, 0.6667, 0.2331], ["C", 0.3333, 0.0, 0.2331], ["C", 0.1667, 0.1667, 0.2331], ["C", 0.3333, 0.5, 0.2331], ["C", 0.5, 0.8333, 0.2331], ["C", 0.5, 0.3333, 0.2331], ["C", 0.6667, 0.6667, 0.2331], ["C", 0.8333, 0.0, 0.2331], ["C", 0.6667, 0.1667, 0.2331], ["C", 0.8333, 0.5, 0.2331], ["C", 0.0, 0.8333, 0.2331], ["C", 0.0, 0.3333, 0.2331], ["H", 0.1667, 0.6667, 0.2564], ["H", 0.3333, 0.0, 0.2564], ["H", 0.1667, 0.1667, 0.2564], ["H", 0.3333, 0.5, 0.2564], ["H", 0.5, 0.8333, 0.2564], ["H", 0.5, 0.3333, 0.2564], ["H", 0.6667, 0.6667, 0.2564], ["H", 0.8333, 0.0, 0.2564], ["H", 0.6667, 0.1667, 0.2564], ["H", 0.8333, 0.5, 0.2564], ["H", 0.0, 0.8333, 0.2564], ["H", 0.0, 0.3333, 0.2564], ["Sc", 0.9348, 0.5808, 0.7859], ["O", 0.8413, 0.6682, 0.6334], ["O", 0.7727, 0.8579, 0.836], ["O", 0.1664, 0.8295, 0.6332], ["O", 0.9647, 0.1456, 0.7941], ["Sc", 0.312, 0.4514, 0.7168], ["Sc", 0.5031, 0.8253, 0.9376], ["O", 0.1612, 0.8433, 0.9624], ["O", 0.7806, 0.6344, 0.7749], ["O", 0.0486, 0.0815, 0.7304], ["O", 0.5705, 0.2464, 0.9113], ["O", 0.3758, 0.7993, 0.7422], ["Zr", 0.298, 0.7616, 0.8754], ["O", 0.3118, 0.4687, 0.8603], ["O", 0.441, 0.1409, 0.6901], ["O", 0.7308, 0.835, 0.7483], ["Zr", 0.9331, 0.0744, 0.8342], ["O", 0.1784, 0.4495, 0.7495], ["O", 0.3683, 0.8816, 0.8295], ["O", 0.9041, 0.0507, 0.6766], ["O", 0.3085, 0.2811, 0.7468], ["O", 0.3758, 0.1005, 0.799], ["O", 0.6581, 0.3453, 0.634], ["Zr", 0.8378, 0.9938, 0.7178], ["O", 0.556, 0.9377, 0.7843], ["Sc", 0.4861, 0.3575, 0.6614], ["O", 0.672, 0.5, 0.6861], ["O", 0.0836, 0.6116, 0.8742], ["O", 0.119, 0.1218, 0.9106], ["O", 0.5096, 0.5929, 0.7307], ["O", 0.1464, 0.998, 0.6782], ["Sc", 0.0163, 0.204, 0.9359], ["Zr", 0.5706, 0.8755, 0.8267], ["Sc", 0.7026, 0.0139, 0.6559], ["O", 0.2905, 0.3007, 0.6869], ["Sc", 0.7593, 0.1462, 0.7841], ["O", 0.8372, 0.7933, 0.7015], ["Zr", 0.2268, 0.2746, 0.8774], ["O", 0.9481, 0.7975, 0.9077], ["O", 0.3224, 0.0243, 0.743], ["Sc", 0.34, 0.9023, 0.7814], ["O", 0.5088, 0.0083, 0.634], ["Sc", 0.5316, 0.7572, 0.7602], ["O", 0.9445, 0.5516, 0.7404], ["O", 0.3257, 0.1586, 0.9629], ["Sc", 0.9873, 0.3852, 0.8827], ["O", 0.6738, 0.8284, 0.9632], ["O", 0.3216, 0.8519, 0.6838], ["Sc", 0.4589, 0.2259, 0.7624], ["Sc", 0.3339, 0.0066, 0.6551], ["Sc", 0.6064, 0.3696, 0.8768], ["O", 0.5219, 0.0006, 0.9644], ["Sc", 0.0856, 0.2366, 0.7591], ["O", 0.5451, 0.6745, 0.9179], ["Zr", 0.7091, 0.6185, 0.7292], ["O", 0.5934, 0.9863, 0.9103], ["O", 0.5464, 0.6992, 0.8011], ["O", 0.6435, 0.9839, 0.7011], ["O", 0.9081, 0.6742, 0.8294], ["O", 0.8151, 0.4246, 0.871], ["Sc", 0.1126, 0.9516, 0.9326], ["O", 0.3471, 0.6609, 0.9657], ["Sc", 0.161, 0.6215, 0.738], ["Zr", 0.9091, 0.6452, 0.874], ["Sc", 0.325, 0.5117, 0.9341], ["O", 0.0071, 0.9888, 0.6309], ["Zr", 0.1873, 0.6581, 0.6623], ["O", 0.4868, 0.487, 0.964], ["O", 0.1498, 0.7137, 0.7789], ["O", 0.8396, 0.1718, 0.965], ["O", 0.3338, 0.178, 0.6333], ["O", 0.0191, 0.2442, 0.8598], ["Zr", 0.9549, 0.8273, 0.6644], ["O", 0.0025, 0.5091, 0.6338], ["O", 0.654, 0.3162, 0.9644], ["O", 0.1696, 0.3458, 0.9645], ["O", 0.4004, 0.2299, 0.8602], ["O", 0.2142, 0.56, 0.6975], ["O", 0.8694, 0.2456, 0.9127], ["O", 0.6061, 0.5229, 0.844], ["Zr", 0.4646, 0.9884, 0.7149], ["O", 0.1555, 0.3253, 0.6319], ["Zr", 0.6767, 0.1617, 0.9334], ["O", 0.7377, 0.0833, 0.8277], ["Sc", 0.2433, 0.1186, 0.7144], ["O", 0.7053, 0.5703, 0.8963], ["O", 0.4886, 0.7628, 0.8628], ["Zr", 0.7881, 0.3384, 0.7344], ["O", 0.8216, 0.3383, 0.6919], ["O", 0.6346, 0.4024, 0.7414], ["O", 0.3174, 0.6939, 0.9129], ["O", 0.493, 0.4913, 0.6331], ["O", 0.4066, 0.3907, 0.9065], ["Sc", 0.7458, 0.7128, 0.9316], ["Sc", 0.4831, 0.32, 0.9412], ["O", 0.2565, 0.9239, 0.8795], ["Zr", 0.7172, 0.6691, 0.8149], ["O", 0.0006, 0.0077, 0.9623], ["Sc", 0.1087, 0.1684, 0.6579], ["O", 0.6016, 0.148, 0.7488], ["O", 0.6772, 0.8496, 0.6332], ["O", 0.1214, 0.0699, 0.8431], ["O", 0.871, 0.1824, 0.7431], ["O", 0.3219, 0.6664, 0.6325], ["O", 1.0, 0.6674, 0.6786], ["Sc", 0.5066, 0.5889, 0.8767], ["O", 0.1469, 0.3826, 0.909], ["Zr", 0.2957, 0.0424, 0.842], ["Zr", 0.8242, 0.4744, 0.6627], ["O", 0.8304, 0.1751, 0.6316], ["O", 0.8294, 0.3582, 0.7834], ["O", 0.8212, 0.6533, 0.964]]}, "definitions": "The barrier for holes is the channel's valence edge less the insulator's, and that for electrons is the insulator's conduction edge less the channel's. By our own rule, the glass's valence edge passes over one filled level for every 20 anions, which in oxides usually puts it 0.2 to 0.7 eV under the highest, and with nitrogen can put it further. Its conduction edge passes over up to as many empty levels that are spread over fewer than ten atoms.", "run_times": ["r²SCAN and HSE06 on the channel's crystal (8 atoms): 8 s on 16 vCPUs (Intel Xeon).", "melt, quench and vibrations of the glass with PET-MAD, 6 runs (108 atoms): 1,836 to 2,384 s each on 4 vCPUs (AMD EPYC).", "r²SCAN relaxation of the glass in the DFT code, 6 runs (108 atoms): 117 to 609 s each on 16 vCPUs (AMD EPYC, Intel Xeon).", "levels of the glass in the DFT code, once with HSE06 and twice with dielectric-dependent PBE0, 6 runs (108 atoms): 247 to 283 s each on 16 vCPUs (AMD EPYC).", "melt and quench of the insulator on the channel with PET-MAD, 10 runs (280 atoms): 888 to 2,321 s each on 16 vCPUs (AMD EPYC, Intel Xeon).", "r²SCAN relaxation of the stack in the DFT code, 10 runs (376 atoms): 186 to 505 s each on 16 vCPUs (AMD EPYC, Intel Xeon)."]}